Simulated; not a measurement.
{"formula": "Ca2NiTeO6", "space_group": "P2_1/c", "property": "relaxed structure and formation energy", "method": {"name": "r²SCAN+U (U = 2.4 eV on Ni)", "program": "dft", "known_error": "On oxides and halides with a U in our tests, it missed measured formation enthalpies by 0.03 eV per atom and volumes by 1% on average. Its competing phases and elements may have used any of our builds. Put on one zero, their energies agreed within 0.13 meV per atom in nine of ten, but about one magnetic run in fifty ended in another state."}, "notes": ["A learned potential took the relaxation's first steps, and DFT finished it. No distortion of lower symmetry was looked for, except any that an order of spins or orbitals brings, so the crystal may be unstable against one.", "The values with spin–orbit coupling rest on a further run, with no atom moved and the spins started along c. All the others leave it out.", "The hull is built from a list of measured and predicted phases of these elements, in the same method. Most of those were relaxed by a learned potential and then loosely by DFT, which in a few left the potential's cell as it was.", "The energies of the metals with a U, and of O₂, F₂ and Cl₂, each have a shift that is fitted to measured formation enthalpies.", "A label such as O1 counts that element's sites, in the structure's order.", "The formation energy is relative to fcc Ca, Ni's fitted energy, trigonal Te and O₂'s fitted energy.", "Our list of phases has no other structure of this formula, so none was compared.", "Its gap is called direct or indirect in the zone of the magnetic cell, which is twice as large as the crystal's primitive cell and folds its bands.", "In our tests on oxides of divalent Mn or Ni, the gap in r²SCAN with a U was mostly too narrow, by up to 1.8 eV.", "r²SCAN+U can choose the wrong magnetic order, or give one to a crystal that really has none."], "values": {"formation_energy_eV_per_atom": -2.242, "energy_above_hull_meV_per_atom": 0, "band_gap_eV": 3.28, "gap_is_direct": true, "least_direct_gap_eV": 3.28, "density_g_per_cm3": 5.18, "volume_Å3_per_atom": 11.62, "magnetic_order": "antiferromagnetic", "kind_of_order_is_decided_in_this_method": true, "net_moment_μB_per_formula_unit": 0.0, "formation_energy_with_spin_orbit_eV_per_atom": -2.235, "band_gap_with_spin_orbit_eV": 3.28, "dimensions_of_bonding": 3, "is_polar": false, "nearest_neighbours_Å": {"Te–O": 1.93, "Ni–O": 2.07, "Ca–O": 2.32}, "neighbours": {"Ca": "8 O at 2.32 to 2.74 Å [1 more O at 3.18 Å]", "Ni": "6 O (2 at 2.07, 2 at 2.09 and 2 at 2.10 Å) [NiO₆ octahedron]", "Te": "6 O at 1.93 Å [TeO₆ octahedron]", "O1": "1 Te at 1.93 Å, 1 Ni at 2.09 Å (Te–O–Ni 151°) and 3 Ca (1 at 2.35, 1 at 2.59 and 1 at 2.68 Å)", "O2": "1 Te at 1.93 Å, 1 Ni at 2.10 Å and 3 Ca (1 at 2.35, 1 at 2.57 and 1 at 2.74 Å)", "O3": "1 Te at 1.93 Å, 1 Ni at 2.07 Å (Te–O–Ni 149°) and 2 Ca at 2.32 and 2.39 Å"}, "shortest_distances_of_other_pairs_Å": {"Ca–Ni": 3.14, "Ca–Ca": 3.78}, "lowest_mixture_of_other_formulas": [{"formula": "Ca3TeO6", "space_group": "R-3", "share_of_atoms": 0.667, "formation_energy_eV_per_atom": -2.709, "structure_is_by_analogy": true}, {"formula": "Ni3TeO6", "space_group": "R3", "share_of_atoms": 0.333, "formation_energy_eV_per_atom": -1.263, "structure_is_from": "the Materials Project"}], "energy_above_that_mixture_meV_per_atom": -15}, "structure": {"cell": {"a": 5.419, "b": 5.567, "c": 9.386, "beta": 124.83}, "sites": [["Ca", "4e", 0.2349, 0.0532, 0.7483], ["Ni", "2a", 0, 0, 0], ["Te", "2d", 0.5, 0, 0.5], ["O", "4e", 0.1667, 0.1936, 0.4546], ["O", "4e", 0.2595, 0.7154, 0.4491], ["O", "4e", 0.353, 0.0306, 0.2595]], "relaxed_in": "r²SCAN+U (U = 2.4 eV on Ni)", "before_relaxation": {"source": "a calculated one from the Alexandria database", "space_group": "P2_1/c", "cell": {"a": 5.474, "b": 5.629, "c": 9.487, "beta": 124.81}, "sites": [["Ca", "4e", 0.2337, 0.0536, 0.7478], ["Ni", "2a", 0, 0, 0], ["Te", "2d", 0.5, 0, 0.5], ["O", "4e", 0.165, 0.1937, 0.4535], ["O", "4e", 0.2572, 0.7151, 0.4472], ["O", "4e", 0.3553, 0.0334, 0.2592]]}}, "notes_on_the_results": {"notes": ["Through its 8 O, Ca shares faces with 1 Ni and 1 Te, edges with 4 Ca, 2 Ni and 2 Te, and corners with 6 Ca, 1 Ni and 1 Te. Through its 6 O, Ni shares faces with 2 Ca, edges with 4 Ca, and corners with 2 Ca and 6 Te. Through its 6 O, Te shares faces with 2 Ca, edges with 4 Ca, and corners with 2 Ca and 6 Ni.", "The relaxed crystal is itself among the listed phases, one from Alexandria.", "Occupations of the d shells' natural orbitals, out of 1 for each spin, with U = 2.4 eV on Ni: Ni, majority 1.00 × 3, 0.99 × 2 and minority 1.00 × 3, 0.13 × 2."]}, "run_times": {"relaxation_and_ground_state": ["The learned potential PET-OMat, first guess at the structure, which DFT may not use (20 atoms): 9 s on 4 vCPUs (Intel Xeon).", "r²SCAN+U single point, 8 runs (20 atoms): from 7 s (36 k-points, light settings) to 72 s (192 k-points, spin-polarised) on 4 vCPUs, summing to 3.2 min.", "r²SCAN+U single point, 8 runs (spin-polarised): from 8 s (20 atoms, 36 k-points, light settings) to 49 s (40 atoms, 96 k-points) on 16 vCPUs (AMD EPYC), summing to 2.2 min.", "r²SCAN+U relaxation (20 atoms, 36 k-points, spin-polarised, 5 steps): 20 s on 4 vCPUs (AMD EPYC 9R45).", "r²SCAN+U single point with band energies, 2 runs (40 atoms, spin-polarised): 28 s (16 k-points, bands at 11 k-points) and 3.4 min (96 k-points, bands at 68 k-points) on 16 vCPUs.", "r²SCAN+U single point with band energies (40 atoms, 96 k-points, bands at 7 k-points, spin-polarised): 5 s on one H100 GPU.", "r²SCAN+U+SOC single point with band energies (40 atoms, 16 k-points, bands at 11 k-points): 5.1 min on 16 vCPUs (AMD EPYC).", "Together these used 3.2 vCPU-hours and 5 s of an H100."]}}